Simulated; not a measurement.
{"formula": "Ag4OF3", "space_group": "C2/m", "property": "Bader charges", "method": {"name": "r²SCAN, with Bader's analysis of the density", "program": "our DFT code", "known_error": "In our tests on over 100 crystals, our DFT code's and VASP's mean charges of an element differed by 0.01 e in the median, and by about 0.3 e at most, in perchlorates, where our DFT code's match a calculation with all the electrons."}, "notes": ["Sites are numbered by element in the order of the structure's list, and are given only where an element's atoms differ by 0.05 e or more.", "A Bader charge is not an oxidation state: in a salt it's usually smaller, and in an alloy it also counts how the atoms share the space.", "Our own script averages the atoms' charges, and gives any maximum of the density on a bond between two like atoms of a non-metal or metalloid to those atoms.", "Electrons between the atoms, as in an electride, count as an atom's unless the density has a maximum there.", "The remaining notes are on the crystal's structure and ground state.", "Without a U, r²SCAN can turn an insulating oxide or halide with moments into a metal.", "r²SCAN can give a metal moments that are too large, or that the real one lacks, and can choose the wrong order."], "caution": "The crystal's structure or ground state is in some doubt; see the notes after the results.", "values": {"mean_charges_e": {"Ag": 0.79, "O": -0.95, "F": -0.74}, "charges_of_unlike_sites_e": {"Ag1": 1.03, "Ag2": 0.74, "Ag3": 0.74, "Ag4": 0.77, "Ag5": 0.77}, "mean_basin_volumes_Å3": {"Ag": 16.5, "O": 11.6, "F": 11.4}}, "structure": {"cell": {"a": 11.085, "b": 4.766, "c": 9.848, "beta": 120.79}, "sites": [["Ag", "2a", 0, 0, 0], ["Ag", "2c", 0, 0, 0.5], ["Ag", "4i", 0.2295, 0, 0.3926], ["Ag", "4i", 0.2444, 0, 0.8961], ["Ag", "4i", 0.4959, 0, 0.2476], ["O", "4i", 0.0101, 0, 0.7899], ["F", "2b", 0, 0.5, 0], ["F", "2d", 0, 0.5, 0.5], ["F", "4i", 0.246, 0, 0.1582], ["F", "4i", 0.2461, 0, 0.6495]], "relaxed_in": "r²SCAN", "starting_structure": "a calculated one from the Alexandria database"}, "ground_state": {"method": "r²SCAN", "program": "our DFT code", "energy_above_hull_meV_per_atom": 73, "magnetic_order": "antiferromagnetic"}, "notes_on_the_results": {"notes": ["The remaining notes are on the crystal's structure and ground state.", "The crystal's relaxation began in space group I4/mmm with 8 atoms in the primitive cell, and didn't keep that symmetry.", "Against the structure on which the magnetic orders were first compared, the lowest one's relaxation strains the crystal by up to 4.7% and shifts atoms by up to 0.35 Å."]}, "run_times": {"this_property": ["Our DFT code, r²SCAN single point with Bader charges (32 atoms, 256 k-points, spin-polarised): 3.9 min on 16 vCPUs (AMD EPYC)."]}}